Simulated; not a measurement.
{"formula": "CsBiBeS3", "space_group": "P2_1/m", "property": "relaxed structure and formation energy", "method": {"name": "r²SCAN+rVV10", "program": "dft"}, "notes": ["A learned potential took the relaxation's first steps, and DFT finished it. No distortion of lower symmetry was looked for, except any that an order of spins or orbitals brings, so the crystal may be unstable against one.", "The values with spin–orbit coupling rest on a further run, with no atom moved. All the others leave it out. In our tests on four compounds of Pb, formation energies lay 0.12 eV per atom below measured enthalpies on average without the coupling, and 0.03 below with it.", "The hull is built from a list of measured and predicted phases of these elements, in the same method. Most of those were relaxed by a learned potential and then loosely by DFT, which in a few left the potential's cell as it was.", "Without spin–orbit coupling, which lowers free atoms of Tl, Pb, Bi and Po, the cohesive energy is too high.", "A label such as S1 counts that element's sites, in the structure's order.", "Our list of phases has no other structure of this formula, so none was compared.", "Without spin–orbit coupling, the gap in r²SCAN+rVV10 of a compound of Pb, Bi or Po can be far wider than the real one, as it is in PbTe and Bi₂Te₃.", "With spin–orbit coupling a gap in r²SCAN+rVV10 is usually too narrow, so it needn't be nearer the real one than the gap without."], "structure": {"cell": {"a": 9.36, "b": 3.906, "c": 9.767, "beta": 109.79}, "sites": [["Cs", "2e", 0.232, 0.25, 0.1906], ["Bi", "2e", 0.1434, 0.25, 0.6606], ["Be", "2e", 0.6013, 0.25, 0.0747], ["S", "2e", 0.4744, 0.25, 0.8517], ["S", "2e", 0.8384, 0.25, 0.1319], ["S", "2e", 0.8445, 0.25, 0.5484]], "relaxed_in": "r²SCAN+rVV10", "before_relaxation": {"source": "a calculated one from the Alexandria database", "space_group": "P2_1/m", "cell": {"a": 9.521, "b": 3.952, "c": 9.893, "beta": 110.01}, "sites": [["Cs", "2e", 0.2316, 0.25, 0.1908], ["Bi", "2e", 0.1459, 0.25, 0.6596], ["Be", "2e", 0.5994, 0.25, 0.0751], ["S", "2e", 0.4757, 0.25, 0.8535], ["S", "2e", 0.8334, 0.25, 0.1343], ["S", "2e", 0.8491, 0.25, 0.5507]]}}, "values": {"formation_energy_eV_per_atom": -0.976, "energy_above_hull_meV_per_atom": 60, "cohesive_energy_eV_per_atom": 3.72, "band_gap_eV": 2.18, "gap_is_direct": false, "least_direct_gap_eV": 2.52, "density_g_per_cm3": 4.42, "volume_Å3_per_atom": 28.0, "magnetic_order": "none", "formation_energy_with_spin_orbit_eV_per_atom": -0.92, "band_gap_with_spin_orbit_eV": 1.64, "least_direct_gap_with_spin_orbit_eV": 1.79, "dimensions_of_bonding": 3, "is_polar": false, "nearest_neighbours_Å": {"Be–S": 2.1, "Bi–S": 2.64, "Cs–S": 3.47}, "neighbours": {"Cs": "7 S at 3.47 to 3.57 Å", "Bi": "6 S at 2.64 to 3.03 Å [BiS₆ octahedron, uneven bonds, angles 76 to 99°]", "Be": "4 S (2 at 2.10 and 2 at 2.28 Å) [BeS₄ tetrahedron, angles 102 to 118°]", "S1": "3 Be (1 at 2.10 and 2 at 2.28 Å), 1 Bi at 3.03 Å and 2 Cs at 3.51 Å", "S2": "1 Be at 2.10 Å, 2 Bi at 2.78 Å and 3 Cs (1 at 3.53 and 2 at 3.57 Å)", "S3": "3 Bi (1 at 2.64 and 2 at 2.85 Å) and 2 Cs at 3.47 Å"}, "shortest_distances_of_other_pairs_Å": {"Be–Be": 2.77, "Bi–Be": 3.47, "Bi–Bi": 3.89, "Cs–Cs": 3.91, "Cs–Be": 3.96}, "lowest_mixture_of_other_formulas": [{"formula": "CsBiS2", "space_group": "R-3m", "share_of_atoms": 0.667, "formation_energy_eV_per_atom": -0.935, "structure_is_by_analogy": true}, {"formula": "BeS", "space_group": "F-43m", "share_of_atoms": 0.333, "formation_energy_eV_per_atom": -1.237, "structure_is_from": "the Materials Project"}], "energy_above_that_mixture_meV_per_atom": 60}, "notes_on_the_results": {"notes": ["Through its 6 S, Bi shares edges with 4 Bi and 2 Be, and a corner with 1 Be. Through its 4 S, Be shares edges with 2 Bi and 2 Be, and corners with 1 Bi and 2 Be (Be–S–Be 118°). That count leaves out Cs.", "The formation energy is relative to bcc Cs, rhombohedral Bi, hcp Be and orthorhombic S₈.", "No moments survive from a start with parallel spins.", "The band gap is indirect, from a point near k = (0.01, 0.21, −0.02) to the zone-boundary point k = (0.5, 0, −0.5). The least direct gap lies at a point near k = (0.32, 0.11, −0.33). Here k is in the reciprocal axes of the conventional cell."], "on_the_method": {"known_error": "On compounds with a large volume per atom in our tests, it missed measured formation enthalpies by 0.06 eV per atom and volumes by 1.7% on average. Its competing phases and elements may have used any of our builds. Put on one zero, their energies agreed within 0.13 meV per atom in nine of ten, but about one magnetic run in fifty ended in another state."}}, "run_times": {"relaxation_and_ground_state": ["The learned potential PET-MAD, first guess at the structure, which DFT may not use (12 atoms): 12 s on 4 vCPUs (AMD EPYC).", "r²SCAN+rVV10 single point, 2 runs (12 atoms, 24 k-points): 9 s and 23 s (spin-polarised) on 4 vCPUs (Intel Xeon).", "r²SCAN+rVV10 single point (12 atoms, 120 k-points): 8 s on 16 vCPUs (Intel Xeon).", "r²SCAN+rVV10 relaxation (12 atoms, 24 k-points, 9 steps): 12 s on 16 vCPUs (Intel Xeon).", "r²SCAN+rVV10 single point with band energies, 3 runs (12 atoms, 24 k-points): from 9 s (bands at 55 k-points) to 11 s (bands at 30 k-points) on 16 vCPUs (Intel Xeon), summing to 30 s.", "r²SCAN+rVV10 single point with band energies (12 atoms, 24 k-points, bands at 15 k-points): 15 s on 4 vCPUs (Intel Xeon).", "r²SCAN+rVV10+SOC single point with band energies, 2 runs (12 atoms, 24 k-points): 14 s (with a search for the band edges over many further k-points) and 15 s (bands at 15 k-points) on 16 vCPUs (Intel Xeon).", "Together these used 25 vCPU-minutes."]}}